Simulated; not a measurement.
{"formula": "Fr4As2S5", "space_group": "Cm", "property": "electric field gradients and quadrupole couplings", "method": {"name": "r²SCAN+rVV10", "program": "dft", "known_error": "In our tests on 74 crystals, 83 quadrupole couplings of various elements lay typically 10% from the measured ones, and within 25% four times in five, though small ones can be far off."}, "notes": ["The gradients are for atoms at rest. Vzz is the tensor's principal value of largest size. A coupling is the size of eQVzz/h, for the isotope's tabulated quadrupole moment Q (Stone, IAEA, INDC(NDS)-0833, 2021). A site's number counts its element's sites in the structure's order.", "The values leave out spin–orbit coupling.", "The remaining notes are on the crystal's structure and ground state.", "Nearly all the compounds of Fr from which the hull is built are copies of like elements' compounds, so a missing competing phase is likelier than usual.", "The gap in r²SCAN+rVV10 is typically 20 to 30% too narrow, by our tests."], "caution": "Some of these results are doubtful; see the notes after them.", "values": {"sites": {"Fr1": {"Vzz_1e21_V_per_m2": 20.6, "asymmetry": 0.25}, "Fr2": {"Vzz_1e21_V_per_m2": 10.5, "asymmetry": 0.53}, "Fr3": {"Vzz_1e21_V_per_m2": 18.6, "asymmetry": 0.99}, "Fr4": {"Vzz_1e21_V_per_m2": -7.72, "asymmetry": 0.86}, "As1": {"Vzz_1e21_V_per_m2": -20.8, "asymmetry": 0.45, "Vzz_axis": "at 58° to its shortest bond (to S)", "isotope": "75As", "quadrupole_coupling_size_MHz": 156, "highest_NQR_line_MHz": 80.7}, "As2": {"Vzz_1e21_V_per_m2": -19.9, "asymmetry": 0.48, "Vzz_axis": "at 60° to its shortest bond (to S)", "isotope": "75As", "quadrupole_coupling_size_MHz": 149, "highest_NQR_line_MHz": 77.5}, "S1": {"Vzz_1e21_V_per_m2": -16.1, "asymmetry": 0.86, "isotope": "33S", "quadrupole_coupling_size_MHz": 27.0, "highest_NQR_line_MHz": 15.1}, "S2": {"Vzz_1e21_V_per_m2": 18.1, "asymmetry": 0.1, "isotope": "33S", "quadrupole_coupling_size_MHz": 30.3, "highest_NQR_line_MHz": 15.2}, "S3": {"Vzz_1e21_V_per_m2": 17.7, "asymmetry": 0.18, "isotope": "33S", "quadrupole_coupling_size_MHz": 29.6, "highest_NQR_line_MHz": 14.9}}}, "structure": {"cell": {"a": 11.673, "b": 8.036, "c": 9.474, "beta": 105.07}, "sites": [["Fr", "2a", 0, 0, 0], ["Fr", "2a", 0.1529, 0, 0.5765], ["Fr", "2a", 0.3872, 0, 0.3143], ["Fr", "2a", 0.7194, 0, 0.6168], ["As", "2a", 0.476, 0, 0.8452], ["As", "2a", 0.7284, 0, 0.2148], ["S", "2a", 0.6813, 0, 0.9623], ["S", "4b", 0.1374, 0.2799, 0.2757], ["S", "4b", 0.46, 0.2133, 0.6927]], "relaxed_in": "r²SCAN+rVV10", "starting_structure": "a guess, made by putting other elements into another crystal's structure, with its cell estimated from like compounds, by learned potentials and a fit to DFT's volumes"}, "ground_state": {"method": "r²SCAN+rVV10", "program": "dft", "energy_above_hull_meV_per_atom": 39, "magnetic_order": "none"}, "notes_on_the_results": {"notes": ["By Löwdin's projections, As1's p orbital along the axis of Vzz holds 1.21 electrons, and the two across it 0.84 each on average; As2's p orbital along the axis of Vzz holds 1.22 electrons, and the two across it 0.84 each on average. These counts move charge from anions to cations, so they compare only between sites with like neighbours, and to about 0.03 electron. In our tests such counts followed large changes of a gradient, but not always those of about 10%.", "We haven't compared a gradient at Fr1, Fr2, Fr3 and Fr4 with measurement, so the known error doesn't cover it.", "Where the asymmetry is near 1, Vzz's sign and axis say little."]}, "run_times": {"this_property": ["r²SCAN+rVV10 single point with electric field gradients (11 atoms, 96 k-points): 22 s on 16 vCPUs (Intel Xeon).", "r²SCAN+rVV10 single point (11 atoms, 96 k-points): 39 s on 16 vCPUs (Intel Xeon).", "Together these used 16 vCPU-minutes."]}}